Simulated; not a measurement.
{"formula": "Y5Ir2Au", "space_group": "I4/mcm", "property": "plasma frequency and Fermi velocity", "method": {"name": "r²SCAN", "program": "The DFT code and BoltzTraP2 26.3.1", "known_error": "In our tests on 28 metals, its plasma frequencies missed the measured ones by 13% in the median and were mostly too high, most of all in the magnets Fe and FeSn, at 1.7 and 2.6 times the measured."}, "notes": ["BoltzTraP2 interpolated the bands from 148 irreducible k-points. The sums over the Fermi surface are at 300 K, without spin–orbit coupling. The plasma frequency is Drude's, unscreened. All electrons are taken to have one mean free path λ, which isn't calculated. Correlations that make electrons heavier are left out."], "structure": {"cell": {"a": 7.612, "c": 13.506}, "sites": [["Y", "4c", 0, 0, 0], ["Y", "16l", 0.1644, 0.6644, 0.1379], ["Ir", "8h", 0.3637, 0.8637, 0], ["Au", "4a", 0, 0, 0.25]], "relaxed_in": "r²SCAN", "starting_structure": "a calculated one from the Alexandria database"}, "values": {"plasma_frequency_eV": 2.07, "rms_fermi_velocity_1e5_m_per_s": 2.59, "resistivity_times_mean_free_path_1e-16_ohm_m2": 31.9, "lowest_plasma_frequency_eV": 1.87, "highest_plasma_frequency_eV": 2.17, "resistivity_times_mean_free_path_along_best_axis_1e-16_ohm_m2": 29.6, "resistivity_times_mean_free_path_along_worst_axis_1e-16_ohm_m2": 37.6}, "ground_state": {"method": "r²SCAN", "program": "dft", "energy_above_hull_meV_per_atom": 2, "magnetic_order": "none"}, "notes_on_the_results": {"notes": ["The plasma frequency is 2.17 eV in the ab plane and 1.87 along c, with a root mean square of 2.07. On their own k-mesh, these sums have 0.60 states per eV and atom at the Fermi level.", "The resistivity times λ is 29.6 × 10⁻¹⁶ Ω m² in the ab plane and 37.6 along c, with a harmonic mean of 31.9."]}, "run_times": {"this_property": ["r²SCAN single point with band energies, 5 runs (16 atoms, 5×5×5 k-mesh): from 15 s (bands at 27 k-points) to 47 s (bands at 320 k-points) on 16 vCPUs (AMD EPYC), summing to 2.6 min.", "BoltzTraP2, band interpolation and Boltzmann transport, 3 runs (16 atoms, 9 bands): from 2 s (27 irreducible k-points) to 3 s (148 irreducible k-points) on 4 vCPUs (Intel Xeon), summing to 7 s.", "Together these used 42 vCPU-minutes."]}}